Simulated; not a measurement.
{"formula": "Cu2InBS4", "space_group": "I-4", "property": "vacancy", "of": {"defect": "S vacancy", "charge": 0}, "method": {"name": "r²SCAN supercell, relaxed in a fixed cell", "program": "dft", "known_error": "In 25 pure metals the vacancy's energy was 0.3 eV from the measured one on average and up to 1.1 eV off, and five vacancies other than O's in compounds with a gap were 0.2 to 1.1 eV too low; no alloy or metallic compound was checked, and of magnetic compounds only two oxides, whose O vacancies were 0.3 and 0.9 eV too high."}, "notes": ["It is in a supercell of 64 atoms that repeats every 10.4 Å.", "In the compound the chemical potential of S is at most its element's, and wherever it is lower, the vacancy costs less by as much.", "Only the neutral defect was calculated, though in a crystal with a gap a charged one may cost less.", "The remaining notes are on the crystal's structure and ground state.", "r²SCAN puts Cu's and Ag's filled d levels too high, so such a compound's gap is typically 0.6 to 1.1 eV too narrow, and can close."], "values": {"formation_energy_with_its_atom_put_in_its_element_eV": 2.26, "the_same_with_no_atom_moved_eV": 3.95, "element_as": "orthorhombic S₈ (space group Fddd)", "change_of_net_moment_muB": 0.0}, "structure": {"cell": {"a": 5.22, "c": 10.256}, "sites": [["Cu", "2a", 0, 0, 0], ["Cu", "2c", 0, 0.5, 0.25], ["In", "2b", 0, 0, 0.5], ["B", "2d", 0, 0.5, 0.75], ["S", "8g", 0.2027, 0.2654, 0.8564]], "relaxed_in": "r²SCAN", "starting_structure": "a calculated one, made by putting other elements into a structure from the Materials Project or the Crystallography Open Database and relaxing it with the learned potential PET-OMat"}, "ground_state": {"method": "r²SCAN", "program": "dft", "energy_above_hull_meV_per_atom": 27, "magnetic_order": "none"}, "notes_on_the_results": {"notes": ["Relaxing moves the nearest atoms: 1 B by 0.60 Å outwards; 1 Cu by 0.19 Å inwards. The distances that shorten by 0.4 Å or more, to under 3.6 Å, are 1 Cu–In from 3.69 to 2.69 Å and 1 Cu–In from 3.66 to 3.02 Å. One further In atom moves by 0.9 Å.", "The crystal's gap in r²SCAN is 1.56 eV, and the vacancy leaves no level deep in it, and no free electrons or holes. Its filled levels lie in the valence band or near it, so any electrons that it frees lie that low, which doesn't rule out a deep donor.", "A learned potential (PET-OMat) gave DFT its first guess. It also pushed the atoms around this vacancy to look for other minima, and the lowest that it reached in that way led DFT to a higher form. From the undistorted crystal, DFT reached the same energy. Also relaxed: the same site from a pushed guess, 0.27 eV higher (its largest move is Cu's 2.06 Å and its shortest new contact is B–Cu at 2.14 Å)."]}, "run_times": {"this_property": ["The learned potential PET-OMat, relaxations of a supercell with a vacancy (63 atoms, 1 defect position): 39 s on 16 vCPUs (AMD EPYC).", "r²SCAN relaxation in a fixed cell, 3 runs (63 atoms, 9 k-points): from 41 s (6 steps) to 60 s (10 steps) on 16 vCPUs, summing to 2.4 min.", "r²SCAN relaxation in a fixed cell (64 atoms, 9 k-points, 5 steps): 96 s on 4 vCPUs (AMD EPYC 9R45).", "r²SCAN single point, 2 runs (63 atoms, 9 k-points, spin-polarised): 4 s each on one H100 GPU.", "r²SCAN single point, 2 runs (63 atoms, 9 k-points, spin-polarised): 40 to 64 s each on 16 vCPUs (AMD EPYC).", "r²SCAN single point, 6 runs: from 5 s (8 atoms, 128 k-points) to 5.0 min (63 atoms, 16 k-points) on 4 vCPUs, summing to 11 min.", "Together these used 2.1 vCPU-hours and 8 s of an H100.", "Its runs, timed or not, include those on the perfect crystal, but not any shared ones behind its element's energy."]}}